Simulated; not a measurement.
{"formula": "InCrVF6", "space_group": "P312", "property": "lattice thermal conductivity", "of": {"temperature_K": 600}, "method": {"name": "the phonons' Boltzmann equation with three-phonon, four-phonon and isotope scattering but none by spins, and wave-like tunnelling between branches, on forces from r²SCAN+U", "program": "The DFT code, phono3py 4.13 and FourPhonon 1.3, with our own scripts for the force constants", "known_error": "In our tests near 300 K, some in PBEsol, crystals that were too anharmonic for this method or had imaginary modes came out at 0.3 to 4 times the measured value."}, "notes": ["The crystal is taken as perfectly ordered, and any mixing of its elements on one kind of site, as in a solid solution, would usually lower the conductivity, and greatly if their masses differ widely.", "The forces are those of the ferromagnetic state that was calculated, at 0 K. Heat that the spins carry is left out, and so is their scattering of phonons. That scattering would lower the lattice's part, above all where the spins are disordered. In our test at 300 K, MnF₂, MnO and MnTe, and NiO and Fe₂O₃ with a U, came out at 0.7 to 1.4 times their measured conductivities, but Cr₂O₃ at 3.4 times.", "Wavevectors q are in the reciprocal axes of the conventional cell.", "The remaining notes are on the crystal's structure and ground state.", "In our tests on five chlorides and bromides, the gap in r²SCAN with a U was up to 1.5 eV too narrow. We have tested no fluoride, whose gap may be several eV too narrow.", "r²SCAN+U can choose the wrong magnetic order, or give one to a crystal that really has none."], "caution": "Some of these results are doubtful; see the notes after them.", "structure": {"cell": {"a": 5.359, "c": 5.927}, "sites": [["In", "1a", 0, 0, 0], ["Cr", "1d", "1/3", "2/3", 0.5], ["V", "1f", "2/3", "1/3", 0.5], ["F", "6l", 0.0229, 0.3783, 0.3214]], "relaxed_in": "r²SCAN+U (U = 1 eV on Cr and 1 eV on V)", "starting_structure": "a calculated one from the Alexandria database"}, "values": {"conductivity_W_per_m_K": null}, "ground_state": {"method": "r²SCAN+U", "program": "dft", "energy_above_hull_meV_per_atom": 43, "magnetic_order": "ferromagnetic", "kind_of_order_is_decided_in_this_method": false}, "notes_on_the_results": {"notes": ["The conductivity isn't settled, since at 600 K the calculated widths of its phonons are on average 9.8% of their frequencies, and we trust this perturbation theory only up to 8%. Without four-phonon scattering, whose calculated rates are unsure once they are so high, the mean width would be 3.5%. The fitted force constants give no imaginary phonon.", "The solution itself came to 0.84 W/(m K), as a mean over directions. That and the figures below may be far off, and count as no values. In our tests, crystals that were too anharmonic mostly came out at 0.4 to 0.9 times their measured conductivities, but CuI at 4 times. The force constants were fitted to the forces in 158 randomly displaced supercells, with Born charges found by perturbation theory with PBEsol+U, on the crystal as relaxed in that, with a U of 2.8 eV on Cr and 2.4 eV on V.", "By direction, the solution came to 1.07 W/(m K) in the plane of a and b, and 0.37 along c.", "The heat capacity is 2.42 MJ/(m³ K). In displacements as large as classical thermal motion's, the cubic forces are 28% of the harmonic ones. The strongest bonds set that figure, which says little of a loosely held atom. Over all the modes, most of which carry little heat, the phonons' widths are on average 9.8% of their frequencies, and would be 3.5% without four-phonon scattering. Four-phonon collisions make 38% of the scattering of those that carry the heat.", "Half of the heat is carried by phonons below 112 cm⁻¹, and nine tenths below 278, in a spectrum that reaches 557 and whose widest gap runs from 431 to 476. Half is carried by free paths of over 1.2 nm, in modes that hold 6.0% of the heat capacity. Half is carried by phonons that are faster than 1.8 km/s, and half by those that live longer than 0.64 ps. These medians follow whichever modes still carry the heat, so more scattering can raise them. Those figures are of the mean over directions. In the worst one, half of the heat is carried by modes that hold 0.55% of the heat capacity, and the carriers' velocities have a median component that way of 1.2 km/s, and their lifetimes a median of 1.7 ps. In the best, those are 3.9%, 1.5 km/s and 0.62 ps.", "By frequency, in steps of 50 cm⁻¹ from zero, the shares of the heat are 32, 14, 15, 14, 8, 10, 2, 1 and 1%, with 4% above 450. By branch, counted from the lowest at each wavevector, the first 6 carry 10, 14, 9, 2, 3 and 10%, and the other 21 together 53%.", "These are the 8 modes with the largest shares of the heat on this mesh of 1,089 wavevectors, each with its number of equivalent wavevectors, its frequency, speed and lifetime, and their joint share: branch 3 at q = (1/11, 0, 0), ×6, 29 cm⁻¹, 4.2 km/s, 3.8 ps, 3.7%; branch 2 at q = (1/11, 0, 1/9), ×12, 18 cm⁻¹, 1.9 km/s, 6.8 ps, 2.5%; branch 2 at q = (1/11, 0, 0), ×6, 14 cm⁻¹, 2.0 km/s, 10 ps, 2.4%; branch 1 at q = (1/11, 0, 1/9), ×12, 16 cm⁻¹, 2.0 km/s, 5.3 ps, 2.1%; branch 3 at q = (1/11, 0, 1/9), ×12, 33 cm⁻¹, 3.5 km/s, 1.7 ps, 2.0%; branch 2 at q = (1/11, 1/11, 0), ×6, 23 cm⁻¹, 2.0 km/s, 6.8 ps, 1.2%; branch 2 at q = (1/11, 0, 2/9), ×12, 27 cm⁻¹, 1.9 km/s, 3.1 ps, 0.9%; branch 2 at q = (2/11, −1/11, 1/9), ×6, 23 cm⁻¹, 1.8 km/s, 6.1 ps, 0.8%. The modes nearest Γ also stand for the longer waves that the mesh misses, so their shares, and those of the lowest frequencies, depend on the mesh. The four-phonon rates are sampled at random, so the lifetime and share of a mode that is scattered mostly that way can be far off.", "It would be 54% higher without four-phonon scattering, the same with one isotope of each element, and the same by relaxation times. Tunnelling between modes gives 41% of it, or 0.35 W/(m K), which is left out of the shares of the heat above. Our own correction for the longest sound waves, which phono3py's mesh samples poorly, gives 3% of the conductivity. In grains of 100 nm, whose walls scatter every phonon, it is 0.82 W/(m K), or 98% as much. That includes 0.35 W/(m K) of tunnelling, which was calculated again with the walls' scattering added to the modes' widths. Of the heat in those grains, tunnelling aside, half is carried below 115 cm⁻¹ and nine tenths below 280, and the lowest three branches carry 31%. With tunnelling, the conductivity within such a grain is 1.05 W/(m K) along a, 1.05 along b and 0.36 along c. Tunnelling isn't calculated again for the mean values without four-phonon scattering and with one isotope of each element, but is held at 0.35 W/(m K).", "By the fitted force constants, the lowest optical mode at Γ is 57 cm⁻¹, moving the atoms mostly along c, with 65% of its kinetic energy on In and 23% on F; and the lowest mode of the waves that double the cell, at A, is 37 cm⁻¹, moving the atoms mostly perpendicular to c, with 54% of its kinetic energy on F, 23% on V and 23% on Cr. Under 40 cm⁻¹ the fit can be off by tens of cm⁻¹, and can hide a weak instability. A mode can be low because its atoms are heavy, so these shares needn't show which atom is held most loosely.", "At 600 K its phonons are strongly damped. Heat then also shifts their frequencies, which is left out, and can change the value by a third or more.", "A separate calculation of its harmonic spectrum, by frozen waves, found no imaginary mode at its own wavevectors.", "The remaining notes are on the crystal's structure and ground state.", "The magnetic order is undecided, since the lowest states are too close to rank with confidence.", "The gap depends on the order: in r²SCAN+U and on the same k-points, another state, with opposed spins and no net moment, has a gap that is 0.16 eV wider."]}, "run_times": {"this_property": ["Drawing of randomly displaced supercells: 1 s on 4 vCPUs (Intel Xeon).", "r²SCAN+U single point, 158 runs (spin-polarised): from 6 s (27 atoms, 12 k-points) to 67 s (45 atoms, 9 k-points) on 16 vCPUs, summing to 56 min.", "r²SCAN+U single point, 4 runs (27 atoms, spin-polarised): from 40 s (2×2×2 k-mesh) to 52 s (9 k-points) on 4 vCPUs (Intel Xeon), summing to 3.0 min.", "PBEsol+U single point (9 atoms, 81 k-points, spin-polarised): 13 s on 4 vCPUs (Intel Xeon).", "PBEsol+U relaxation (9 atoms, 81 k-points, spin-polarised, 6 steps): 32 s on 4 vCPUs (Intel Xeon).", "PBEsol+U relaxation (9 atoms, 7×7×7 k-mesh, spin-polarised, 2 steps): 6 s on 16 vCPUs (AMD EPYC).", "PBEsol+U single point with band energies, 3 runs (9 atoms, 7×7×7 k-mesh, spin-polarised): from 40 s (bands at 25 k-points) to 56 s (bands at 63 k-points) on 4 vCPUs (Intel Xeon), summing to 2.3 min.", "PBEsol+U DFPT permittivity and Born charges with their ground state (9 atoms, 192 k-points, further k-points of its own for the field's response, spin-polarised): 13 s on 16 vCPUs (AMD EPYC).", "phono3py and FourPhonon, phonon Boltzmann transport with three-phonon scattering and randomly sampled four-phonon processes, after a fit of force constants to given forces (9 atoms, 1,089 three-phonon q-points): 3.9 min on 16 vCPUs (AMD EPYC).", "Together these used 16 vCPU-hours."]}}